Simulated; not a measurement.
{"series": "Loss of X from GaMe2X as a radical, in the gas", "what_changes": "the ligand X", "about": "These values are gathered from the members' own records, and the series may have further members that aren't given here. A pair of members is compared in the methods that have both. The methods disagree on it if two put it in opposite orders, each by more than any stated margin, and it's otherwise too close to tell if one is within that margin. Signs are counted likewise. A percentage is null where the mean size is within the margin. Agreement between methods doesn't show that they're right.", "quantities": [{"quantity": "the reaction's enthalpy at 298 K, in kJ/mol", "methods_and_checks": ["Single points, in Gaussian bases, on PBE0-D3(BJ) structures, with shared vibrational and spin–orbit terms. CCSD(T) is in a triple-zeta basis, with MP2's correction to quadruple zeta. A member may never have been made. The check that follows covers only the members that are marked as within it. On 36 measured main-group bond enthalpies (nearly all to H, halogens or alkyls, and none of them to Ga or In), ωB97M-V is off by a mean of 10 kJ/mol (3.1%), and passes the marks that were set beforehand."], "members": [{"member": "GaCpMe2 (X = Cp)", "ωB97M-V": 287.8, "PBE0-D3(BJ)": 285.9, "r²SCAN-D4": 278.2, "ωB97M(2)": 299.0, "CCSD(T)": 297.2}, {"member": "Ga(allyl)Me2 (X = allyl, allyl)", "note": "The DFT code warned of allyl in CCSD(T) (reference not lowest), so that method's value is less sure.", "ωB97M-V": 250.3, "PBE0-D3(BJ)": 239.4, "r²SCAN-D4": 225.3, "ωB97M(2)": 257.8, "CCSD(T)": 256.9}, {"member": "GaHMe2 (X = H)", "ωB97M-V": 337.3, "PBE0-D3(BJ)": 323.8, "r²SCAN-D4": 327.2, "ωB97M(2)": 339.1, "CCSD(T)": 341.4}, {"member": "GaMe3 (X = Me)", "ωB97M-V": 317.3, "PBE0-D3(BJ)": 307.4, "r²SCAN-D4": 292.7, "ωB97M(2)": 321.5, "CCSD(T)": 319.2}, {"member": "GaMe2Et (X = Et)", "ωB97M-V": 294.9, "PBE0-D3(BJ)": 283.2, "r²SCAN-D4": 268.6, "ωB97M(2)": 301.0, "CCSD(T)": 300.9}, {"member": "GaMe2(nPr) (X = nPr, propyl)", "ωB97M-V": 299.7, "PBE0-D3(BJ)": 287.6, "r²SCAN-D4": 273.3, "ωB97M(2)": 305.8, "CCSD(T)": 306.0}, {"member": "GaMe2(iPr) (X = iPr, isopropyl)", "ωB97M-V": 276.1, "PBE0-D3(BJ)": 262.1, "r²SCAN-D4": 247.9, "ωB97M(2)": 283.9, "CCSD(T)": 285.7}, {"member": "GaMe2(nBu) (X = nBu, butyl)", "ωB97M-V": 301.5, "PBE0-D3(BJ)": 288.6, "r²SCAN-D4": 275.4, "ωB97M(2)": 306.9, "CCSD(T)": 307.4}, {"member": "GaMe2(iBu) (X = iBu, isobutyl)", "ωB97M-V": 302.6, "PBE0-D3(BJ)": 290.1, "r²SCAN-D4": 276.2, "ωB97M(2)": 308.5, "CCSD(T)": 308.5}, {"member": "GaMe2(tBu) (X = tBu, tert-butyl)", "ωB97M-V": 266.4, "PBE0-D3(BJ)": 249.4, "r²SCAN-D4": 236.1, "ωB97M(2)": 275.4, "CCSD(T)": 278.1}, {"member": "GaMe2(CH2tBu) (X = CH2tBu, neopentyl)", "ωB97M-V": 305.5, "PBE0-D3(BJ)": 292.3, "r²SCAN-D4": 278.1, "ωB97M(2)": 310.6, "CCSD(T)": 310.5}, {"member": "GaMe2(CH2SiMe3) (X = CH2SiMe3, trimethylsilylmethyl)", "ωB97M-V": 322.8, "PBE0-D3(BJ)": 313.1, "r²SCAN-D4": 298.9, "ωB97M(2)": 328.5, "CCSD(T)": 327.9}, {"member": "GaMe2(CH2Ph) (X = CH2Ph, benzyl)", "ωB97M-V": 265.3, "PBE0-D3(BJ)": 254.7, "r²SCAN-D4": 240.5, "ωB97M(2)": 273.1, "CCSD(T)": 272.1}, {"member": "GaMe2(CF3) (X = CF3, trifluoromethyl)", "ωB97M-V": 325.1, "PBE0-D3(BJ)": 301.8, "r²SCAN-D4": 295.1, "ωB97M(2)": 324.5, "CCSD(T)": 324.1}, {"member": "GaMe2(vinyl) (X = vinyl, vinyl)", "ωB97M-V": 353.7, "PBE0-D3(BJ)": 341.9, "r²SCAN-D4": 327.4, "ωB97M(2)": 360.3, "CCSD(T)": 358.6}, {"member": "GaMe2Ph (X = Ph)", "ωB97M-V": 365.8, "PBE0-D3(BJ)": 352.0, "r²SCAN-D4": 336.3, "ωB97M(2)": 373.1, "CCSD(T)": 371.2}, {"member": "GaMe2(SiH3) (X = SiH3, silyl)", "ωB97M-V": 288.9, "PBE0-D3(BJ)": 280.7, "r²SCAN-D4": 270.5, "ωB97M(2)": 290.4, "CCSD(T)": 290.4}, {"member": "GaMe2(SiMe3) (X = SiMe3, trimethylsilyl)", "ωB97M-V": 287.1, "PBE0-D3(BJ)": 274.0, "r²SCAN-D4": 263.9, "ωB97M(2)": 288.0, "CCSD(T)": 289.7}, {"member": "GaMe2(SiCl3) (X = SiCl3, trichlorosilyl)", "ωB97M-V": 303.6, "PBE0-D3(BJ)": 292.9, "r²SCAN-D4": 279.8, "ωB97M(2)": 306.4, "CCSD(T)": 306.5}, {"member": "GaMe2(GeH3) (X = GeH3, germyl)", "ωB97M-V": 275.1, "PBE0-D3(BJ)": 275.2, "r²SCAN-D4": 267.5, "ωB97M(2)": 284.0, "CCSD(T)": 287.4}, {"member": "GaMe2F (X = F)", "ωB97M-V": 564.4, "PBE0-D3(BJ)": 551.0, "r²SCAN-D4": 561.3, "ωB97M(2)": 567.3, "CCSD(T)": 568.6}, {"member": "GaMe2Cl (X = Cl)", "ωB97M-V": 458.7, "PBE0-D3(BJ)": 453.8, "r²SCAN-D4": 455.8, "ωB97M(2)": 459.7, "CCSD(T)": 456.9}, {"member": "GaMe2Br (X = Br)", "ωB97M-V": 390.9, "PBE0-D3(BJ)": 396.3, "r²SCAN-D4": 398.1, "ωB97M(2)": 402.5, "CCSD(T)": 402.7}, {"member": "GaMe2I (X = I)", "ωB97M-V": 319.4, "PBE0-D3(BJ)": 328.6, "r²SCAN-D4": 325.4, "ωB97M(2)": 334.2, "CCSD(T)": 334.1}, {"member": "GaMe2(NCO) (X = NCO, isocyanato)", "ωB97M-V": 452.1, "PBE0-D3(BJ)": 448.7, "r²SCAN-D4": 441.1, "ωB97M(2)": 461.9, "CCSD(T)": 459.9}, {"member": "GaMe2(NH2) (X = NH2, amido)", "ωB97M-V": 390.3, "PBE0-D3(BJ)": 378.4, "r²SCAN-D4": 371.2, "ωB97M(2)": 397.8, "CCSD(T)": 395.8}, {"member": "GaMe2(NHMe) (X = NHMe, methylamido)", "ωB97M-V": 357.8, "PBE0-D3(BJ)": 345.3, "r²SCAN-D4": 336.9, "ωB97M(2)": 367.9, "CCSD(T)": 369.0}, {"member": "GaMe2(NHEt) (X = NHEt, ethylamido)", "ωB97M-V": 358.7, "PBE0-D3(BJ)": 346.4, "r²SCAN-D4": 338.1, "ωB97M(2)": 369.4, "CCSD(T)": 371.3}, {"member": "GaMe2(NHiPr) (X = NHiPr, isopropylamido)", "ωB97M-V": 363.3, "PBE0-D3(BJ)": 350.8, "r²SCAN-D4": 342.6, "ωB97M(2)": 373.9, "CCSD(T)": 375.4}, {"member": "GaMe2(NHtBu) (X = NHtBu, tert-butylamido)", "ωB97M-V": 360.7, "PBE0-D3(BJ)": 347.0, "r²SCAN-D4": 339.0, "ωB97M(2)": 370.7, "CCSD(T)": 372.1}, {"member": "GaMe2(NMe2) (X = NMe2, dimethylamido)", "ωB97M-V": 333.3, "PBE0-D3(BJ)": 320.5, "r²SCAN-D4": 311.5, "ωB97M(2)": 345.0, "CCSD(T)": 347.7}, {"member": "GaMe2(NEtMe) (X = NEtMe, ethylmethylamido)", "ωB97M-V": 330.3, "PBE0-D3(BJ)": 317.3, "r²SCAN-D4": 308.0, "ωB97M(2)": 342.2, "CCSD(T)": 345.8}, {"member": "GaMe2(NEt2) (X = NEt2, diethylamido)", "ωB97M-V": 327.7, "PBE0-D3(BJ)": 314.5, "r²SCAN-D4": 304.9, "ωB97M(2)": 339.9, "CCSD(T)": 344.2}, {"member": "GaMe2(NiPr2) (X = NiPr2, diisopropylamido)", "ωB97M-V": 326.3, "PBE0-D3(BJ)": 311.4, "r²SCAN-D4": 300.5, "ωB97M(2)": 336.2, "CCSD(T)": 339.6}, {"member": "GaMe2(NC4H8) (X = NC4H8, pyrrolidino)", "ωB97M-V": 325.5, "PBE0-D3(BJ)": 311.7, "r²SCAN-D4": 301.9, "ωB97M(2)": 337.8, "CCSD(T)": 340.6}, {"member": "GaMe2(NSi2H6) (X = NSi2H6, disilylamido)", "ωB97M-V": 418.6, "PBE0-D3(BJ)": 405.7, "r²SCAN-D4": 394.5, "ωB97M(2)": 430.4, "CCSD(T)": 433.0}, {"member": "GaMe2(hmds) (X = hmds, bis(trimethylsilyl)amido)", "ωB97M-V": 404.4, "PBE0-D3(BJ)": 390.1, "r²SCAN-D4": 378.0, "ωB97M(2)": 413.6, "CCSD(T)": 417.4}, {"member": "GaMe2(OH) (X = OH, hydroxo)", "ωB97M-V": 453.6, "PBE0-D3(BJ)": 441.2, "r²SCAN-D4": 443.2, "ωB97M(2)": 462.2, "CCSD(T)": 462.3}, {"member": "GaMe2(OMe) (X = OMe, methoxo)", "ωB97M-V": 391.4, "PBE0-D3(BJ)": 376.0, "r²SCAN-D4": 374.5, "ωB97M(2)": 403.3, "CCSD(T)": 408.4}, {"member": "GaMe2(OEt) (X = OEt, ethoxo)", "ωB97M-V": 392.1, "PBE0-D3(BJ)": 376.2, "r²SCAN-D4": 374.7, "ωB97M(2)": 404.8, "CCSD(T)": 410.8}, {"member": "GaMe2(OiPr) (X = OiPr, isopropoxo)", "ωB97M-V": 401.0, "PBE0-D3(BJ)": 385.0, "r²SCAN-D4": 383.1, "ωB97M(2)": 412.7, "CCSD(T)": 417.7}, {"member": "GaMe2(OtBu) (X = OtBu, tert-butoxo)", "ωB97M-V": 399.4, "PBE0-D3(BJ)": 382.8, "r²SCAN-D4": 380.4, "ωB97M(2)": 410.3, "CCSD(T)": 415.7}, {"member": "GaMe2(OCH2CF3) (X = OCH2CF3, 2,2,2-trifluoroethoxo)", "ωB97M-V": 416.7, "PBE0-D3(BJ)": 399.3, "r²SCAN-D4": 398.2, "ωB97M(2)": 427.2, "CCSD(T)": 432.5}, {"member": "GaMe2(OPh) (X = OPh, phenoxo)", "ωB97M-V": 339.2, "PBE0-D3(BJ)": 327.6, "r²SCAN-D4": 322.6, "ωB97M(2)": 349.1, "CCSD(T)": 349.3}, {"member": "GaMe2(OSiH3) (X = OSiH3, siloxo)", "ωB97M-V": 473.5, "PBE0-D3(BJ)": 459.0, "r²SCAN-D4": 456.6, "ωB97M(2)": 484.9, "CCSD(T)": 489.4}, {"member": "GaMe2(OSiMe3) (X = OSiMe3, trimethylsiloxo)", "ωB97M-V": 469.1, "PBE0-D3(BJ)": 453.7, "r²SCAN-D4": 449.7, "ωB97M(2)": 480.2, "CCSD(T)": 486.1}, {"member": "GaMe2(SH) (X = SH, sulfanyl)", "ωB97M-V": 372.4, "PBE0-D3(BJ)": 369.3, "r²SCAN-D4": 366.3, "ωB97M(2)": 377.1, "CCSD(T)": 374.9}, {"member": "GaMe2(SMe) (X = SMe, methanethiolato)", "ωB97M-V": 345.8, "PBE0-D3(BJ)": 341.2, "r²SCAN-D4": 337.8, "ωB97M(2)": 352.2, "CCSD(T)": 352.3}, {"member": "GaMe2(StBu) (X = StBu, tert-butanethiolato)", "ωB97M-V": 350.2, "PBE0-D3(BJ)": 344.9, "r²SCAN-D4": 341.1, "ωB97M(2)": 356.2, "CCSD(T)": 356.7}, {"member": "GaMe2(O2CH) (X = O2CH, formato)", "note": "CCSD(T) is unsure for O2CH, whose T1 diagnostic is 0.050. The DFT code warned of O2CH in CCSD(T) (other roots, reference not lowest), so that method's value is less sure.", "ωB97M-V": 495.6, "PBE0-D3(BJ)": 467.5, "r²SCAN-D4": 453.2, "ωB97M(2)": 499.8, "CCSD(T)": 504.8}, {"member": "GaMe2(OAc) (X = OAc, acetato)", "note": "The DFT code warned of OAc in CCSD(T) (other roots, reference not lowest), so that method's value is less sure.", "ωB97M-V": 493.7, "PBE0-D3(BJ)": 466.3, "r²SCAN-D4": 454.4, "ωB97M(2)": 495.8, "CCSD(T)": 499.3}, {"member": "GaMe2(acac) (X = acac, acetylacetonato)", "ωB97M-V": 453.1, "PBE0-D3(BJ)": 444.2, "r²SCAN-D4": 446.9, "ωB97M(2)": 463.1, "CCSD(T)": 461.1}, {"member": "GaMe2(hfac) (X = hfac, hexafluoroacetylacetonato)", "ωB97M-V": 473.7, "PBE0-D3(BJ)": 466.7, "r²SCAN-D4": 469.7, "ωB97M(2)": 482.8, "CCSD(T)": 480.7}, {"member": "GaMe2(Me-amd) (X = Me-amd, N,N'-dimethylacetamidinato)", "note": "The DFT code warned of Me-amd in CCSD(T) (reference not lowest), so that method's value is less sure.", "ωB97M-V": 401.8, "PBE0-D3(BJ)": 391.0, "r²SCAN-D4": 382.9, "ωB97M(2)": 414.8, "CCSD(T)": 414.5}, {"member": "GaMe2(iPr-amd) (X = iPr-amd, N,N'-diisopropylacetamidinato)", "ωB97M-V": 414.1, "PBE0-D3(BJ)": 403.1, "r²SCAN-D4": 394.2, "ωB97M(2)": 425.7, "CCSD(T)": 426.3}, {"member": "GaMe2(dmae) (X = dmae, 2-dimethylaminoethoxo)", "ωB97M-V": 459.8, "PBE0-D3(BJ)": 431.1, "r²SCAN-D4": 418.4, "ωB97M(2)": 472.9, "CCSD(T)": 484.3}, {"member": "GaMe2(dmp) (X = dmp, 3-dimethylaminopropyl)", "ωB97M-V": 376.7, "PBE0-D3(BJ)": 360.6, "r²SCAN-D4": 349.9, "ωB97M(2)": 387.4, "CCSD(T)": 389.5}], "agreement": {"margin": 4.0, "all methods": {"on_each_member's_sign": {"agree": 57, "disagree": 0}, "on_each_pair's_order": {"agree": 1456, "disagree": 38, "too_close_to_tell": 102}}, "PBE0-D3(BJ) against ωB97M-V": {"on_each_member's_sign": {"agree": 57, "disagree": 0}, "on_each_pair's_order": {"agree": 1506, "disagree": 16, "too_close_to_tell": 74}, "mean_difference": -12.0, "mean_absolute_difference_as_percent_of_the_mean_size": 3.4, "mean_absolute_difference_in_changes_between_members_as_percent_of_their_mean_size": 8.5}, "r²SCAN-D4 against ωB97M-V": {"on_each_member's_sign": {"agree": 57, "disagree": 0}, "on_each_pair's_order": {"agree": 1480, "disagree": 22, "too_close_to_tell": 94}, "mean_difference": -19.6, "mean_absolute_difference_as_percent_of_the_mean_size": 5.5, "mean_absolute_difference_in_changes_between_members_as_percent_of_their_mean_size": 14.0}, "ωB97M(2) against ωB97M-V": {"on_each_member's_sign": {"agree": 57, "disagree": 0}, "on_each_pair's_order": {"agree": 1520, "disagree": 1, "too_close_to_tell": 75}, "mean_difference": 8.22, "mean_absolute_difference_as_percent_of_the_mean_size": 2.2, "mean_absolute_difference_in_changes_between_members_as_percent_of_their_mean_size": 5.3}, "CCSD(T) against ωB97M-V": {"on_each_member's_sign": {"agree": 57, "disagree": 0}, "on_each_pair's_order": {"agree": 1512, "disagree": 5, "too_close_to_tell": 79}, "mean_difference": 9.62, "mean_absolute_difference_as_percent_of_the_mean_size": 2.7, "mean_absolute_difference_in_changes_between_members_as_percent_of_their_mean_size": 7.8}}}, {"quantity": "the length of the bond that breaks, in Å", "methods_and_checks": ["Relaxed in PBE0-D3(BJ), in the DFT code. On 33 measured gas-phase bond lengths, PBE0-D3(BJ) is off by a mean of 0.009 Å (0.5%), and passes the marks that were set beforehand."], "members": [{"member": "GaHMe2 (X = H)", "PBE0-D3(BJ)": 1.565}, {"member": "GaMe3 (X = Me)", "PBE0-D3(BJ)": 1.965}, {"member": "GaMe2Et (X = Et)", "PBE0-D3(BJ)": 1.971}, {"member": "GaMe2(nPr) (X = nPr, propyl)", "PBE0-D3(BJ)": 1.973}, {"member": "GaMe2(iPr) (X = iPr, isopropyl)", "PBE0-D3(BJ)": 1.983}, {"member": "GaMe2(nBu) (X = nBu, butyl)", "PBE0-D3(BJ)": 1.974}, {"member": "GaMe2(iBu) (X = iBu, isobutyl)", "PBE0-D3(BJ)": 1.972}, {"member": "GaMe2(tBu) (X = tBu, tert-butyl)", "PBE0-D3(BJ)": 1.995}, {"member": "GaMe2(CH2tBu) (X = CH2tBu, neopentyl)", "PBE0-D3(BJ)": 1.973}, {"member": "GaMe2(CH2SiMe3) (X = CH2SiMe3, trimethylsilylmethyl)", "PBE0-D3(BJ)": 1.959}, {"member": "GaMe2(CH2Ph) (X = CH2Ph, benzyl)", "PBE0-D3(BJ)": 1.989}, {"member": "GaMe2(CF3) (X = CF3, trifluoromethyl)", "PBE0-D3(BJ)": 2.037}, {"member": "GaMe2(vinyl) (X = vinyl, vinyl)", "PBE0-D3(BJ)": 1.95}, {"member": "GaMe2Ph (X = Ph)", "PBE0-D3(BJ)": 1.955}, {"member": "GaMe2(SiH3) (X = SiH3, silyl)", "PBE0-D3(BJ)": 2.411}, {"member": "GaMe2(SiMe3) (X = SiMe3, trimethylsilyl)", "PBE0-D3(BJ)": 2.415}, {"member": "GaMe2(SiCl3) (X = SiCl3, trichlorosilyl)", "PBE0-D3(BJ)": 2.42}, {"member": "GaMe2(GeH3) (X = GeH3, germyl)", "PBE0-D3(BJ)": 2.436}, {"member": "GaMe2F (X = F)", "PBE0-D3(BJ)": 1.77}, {"member": "GaMe2Cl (X = Cl)", "PBE0-D3(BJ)": 2.169}, {"member": "GaMe2Br (X = Br)", "PBE0-D3(BJ)": 2.314}, {"member": "GaMe2I (X = I)", "PBE0-D3(BJ)": 2.52}, {"member": "GaMe2(NCO) (X = NCO, isocyanato)", "PBE0-D3(BJ)": 1.858}, {"member": "GaMe2(NH2) (X = NH2, amido)", "PBE0-D3(BJ)": 1.816}, {"member": "GaMe2(NHMe) (X = NHMe, methylamido)", "PBE0-D3(BJ)": 1.818}, {"member": "GaMe2(NHEt) (X = NHEt, ethylamido)", "PBE0-D3(BJ)": 1.818}, {"member": "GaMe2(NHiPr) (X = NHiPr, isopropylamido)", "PBE0-D3(BJ)": 1.818}, {"member": "GaMe2(NHtBu) (X = NHtBu, tert-butylamido)", "PBE0-D3(BJ)": 1.821}, {"member": "GaMe2(NMe2) (X = NMe2, dimethylamido)", "PBE0-D3(BJ)": 1.824}, {"member": "GaMe2(NEtMe) (X = NEtMe, ethylmethylamido)", "PBE0-D3(BJ)": 1.825}, {"member": "GaMe2(NEt2) (X = NEt2, diethylamido)", "PBE0-D3(BJ)": 1.825}, {"member": "GaMe2(NiPr2) (X = NiPr2, diisopropylamido)", "PBE0-D3(BJ)": 1.829}, {"member": "GaMe2(NC4H8) (X = NC4H8, pyrrolidino)", "PBE0-D3(BJ)": 1.82}, {"member": "GaMe2(NSi2H6) (X = NSi2H6, disilylamido)", "PBE0-D3(BJ)": 1.865}, {"member": "GaMe2(hmds) (X = hmds, bis(trimethylsilyl)amido)", "PBE0-D3(BJ)": 1.864}, {"member": "GaMe2(OH) (X = OH, hydroxo)", "PBE0-D3(BJ)": 1.796}, {"member": "GaMe2(OMe) (X = OMe, methoxo)", "PBE0-D3(BJ)": 1.79}, {"member": "GaMe2(OEt) (X = OEt, ethoxo)", "PBE0-D3(BJ)": 1.793}, {"member": "GaMe2(OiPr) (X = OiPr, isopropoxo)", "PBE0-D3(BJ)": 1.792}, {"member": "GaMe2(OtBu) (X = OtBu, tert-butoxo)", "PBE0-D3(BJ)": 1.79}, {"member": "GaMe2(OCH2CF3) (X = OCH2CF3, 2,2,2-trifluoroethoxo)", "PBE0-D3(BJ)": 1.812}, {"member": "GaMe2(OPh) (X = OPh, phenoxo)", "PBE0-D3(BJ)": 1.815}, {"member": "GaMe2(OSiH3) (X = OSiH3, siloxo)", "PBE0-D3(BJ)": 1.798}, {"member": "GaMe2(OSiMe3) (X = OSiMe3, trimethylsiloxo)", "PBE0-D3(BJ)": 1.789}, {"member": "GaMe2(SH) (X = SH, sulfanyl)", "PBE0-D3(BJ)": 2.211}, {"member": "GaMe2(SMe) (X = SMe, methanethiolato)", "PBE0-D3(BJ)": 2.198}, {"member": "GaMe2(StBu) (X = StBu, tert-butanethiolato)", "PBE0-D3(BJ)": 2.196}]}]}